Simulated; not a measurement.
{"formula": "LaPt2Sn2", "space_group": "P2_1/m", "property": "plasma frequency and Fermi velocity", "method": {"name": "r²SCAN", "program": "The DFT code and BoltzTraP2 26.3.1", "known_error": "In our tests on 28 metals, its plasma frequencies missed the measured ones by 13% in the median and were mostly too high, most of all in the magnets Fe and FeSn, at 1.7 and 2.6 times the measured."}, "notes": ["BoltzTraP2 interpolated the bands from 5249 irreducible k-points. The sums over the Fermi surface are at 300 K, without spin–orbit coupling. The plasma frequency is Drude's, unscreened. All electrons are taken to have one mean free path λ, which isn't calculated. Correlations that make electrons heavier are left out."], "structure": {"cell": {"a": 4.699, "b": 4.646, "c": 10.449, "beta": 92.12}, "sites": [["La", "2e", 0.2315, 0.25, 0.2444], ["Pt", "2e", 0.2601, 0.25, 0.6268], ["Pt", "2e", 0.812, 0.25, 0.0039], ["Sn", "2e", 0.3002, 0.25, 0.8785], ["Sn", "2e", 0.7502, 0.25, 0.5004]], "relaxed_in": "r²SCAN", "starting_structure": "a calculated one from the Alexandria database"}, "values": {"plasma_frequency_eV": 4.18, "rms_fermi_velocity_1e5_m_per_s": 5.5, "resistivity_times_mean_free_path_1e-16_ohm_m2": 16.3, "lowest_plasma_frequency_eV": 2.84, "highest_plasma_frequency_eV": 4.74, "resistivity_times_mean_free_path_along_best_axis_1e-16_ohm_m2": 12.8, "resistivity_times_mean_free_path_along_worst_axis_1e-16_ohm_m2": 31.4}, "ground_state": {"method": "r²SCAN", "program": "dft", "energy_above_hull_meV_per_atom": 0, "magnetic_order": "none"}, "notes_on_the_results": {"notes": ["The plasma frequency is 4.74 eV along b, 4.69 at 2° from a and 2.84 at 2° from the normal to the ab plane, with a root mean square of 4.18. On their own k-mesh, these sums have 0.51 states per eV and atom at the Fermi level.", "The resistivity times λ is 12.8 × 10⁻¹⁶ Ω m² along a, 13.4 along b and 31.4 normal to the ab plane, with a harmonic mean of 16.3."]}, "run_times": {"this_property": ["r²SCAN single point with band energies, 13 runs (10 atoms, 196 k-points): from 13 s (bands at 99 k-points) to 55 s (bands at 1,312 k-points) on 16 vCPUs (AMD EPYC), summing to 7.1 min.", "BoltzTraP2, band interpolation and Boltzmann transport, 4 runs (10 atoms, 6 bands): from 5 s (99 irreducible k-points) to 22 s (1,810 irreducible k-points) on 4 vCPUs (AMD EPYC), summing to 40 s.", "BoltzTraP2, band interpolation and Boltzmann transport (10 atoms, 6 bands, 5,249 irreducible k-points): 92 s on 32 vCPUs (AMD EPYC).", "Together these used 2.8 vCPU-hours."]}}